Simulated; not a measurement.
{"formula": "MgHgSn2As4", "space_group": "I-4", "property": "refractive index and optical absorption", "method": {"name": "r²SCAN with spin–orbit coupling, by independent particles, with the shift that would give HSE06's gap without the coupling, and without excitons, local fields or phonons", "program": "dft"}, "notes": ["Optical spectrum by independent particles, in the DFT code with r²SCAN and spin–orbit coupling, on the structure that r²SCAN+rVV10 relaxed, without excitons, local fields or phonons. Each transition is smeared by 0.1 eV, which limits how well an onset is placed.", "The remaining notes are on the crystal's structure and ground state.", "The ground state's two gaps alone don't show whether spin–orbit coupling has inverted the bands."], "caution": "Some of these results are doubtful; see the notes after them.", "structure": {"cell": {"a": 6.097, "c": 11.915}, "sites": [["Mg", "2a", 0, 0, 0], ["Hg", "2c", 0, 0.5, 0.25], ["Sn", "2b", 0, 0, 0.5], ["Sn", "2d", 0, 0.5, 0.75], ["As", "8g", 0.2466, 0.2517, 0.8766]], "relaxed_in": "r²SCAN+rVV10", "starting_structure": "a calculated one from the Open Quantum Materials Database"}, "values": {"refractive_index_at_589_nm": null, "onset_of_direct_absorption_at_1_per_μm_eV": null}, "ground_state": {"method": "r²SCAN+rVV10", "program": "dft", "energy_above_hull_meV_per_atom": 13, "magnetic_order": "none"}, "notes_on_the_results": {"notes": ["Since the unshifted direct gap with the coupling is so narrow, none of the figures in these notes is given as a value.", "Every transition is moved up by 0.27 eV, which without the coupling would make the least direct gap 0.45 eV, as in HSE06. The coupling narrows r²SCAN's least direct gap by 0.09 eV, to 0.10 eV, which the shift makes 0.37 eV. It narrows r²SCAN's band gap by 0.09 eV, and the same change turns the 0.45 eV in HSE06 into 0.37 eV.", "Averaged over polarisations, absorption reaches 1 per μm (10⁴ cm⁻¹) at 0.37 eV, which is at the band gap of 0.37 eV, and 10 per μm at 0.37 eV. At 589 nm (2.10 eV) it is 29 per μm.", "Up to 7 eV, the mean ε₂ has peaks of 13 at 2.2 eV and 13 at 4.1 eV.", "With the ions held, the mean permittivity is 35.29 in the static limit, for a long-wave index of 5.94 and a birefringence of 0.872. At 589 nm the mean refractive index is 4.21 (4.22 across c and 4.20 along c), with a birefringence of 0.022. That photon's energy lies above the direct gap, so the index there is the real part of a complex one, and can change fast with the wavelength. The mean index doesn't rise from 656 nm to 486, where it is 4.06 and 3.31, so it has no Abbe number.", "Sunlight (AM1.5G) offers 67.4 mA/cm² above the band gap of 0.37 eV, of which a film 500 nm thick on a mirror, with no reflection at its front, absorbs 65.7. With only the radiative loss of a perfect absorber with that gap, the film's efficiency would be 7.8%.", "Without the coupling, by the same functional and shift, absorption would reach 1 per μm at 0.45 eV, which is at its band gap of 0.45 eV; at 589 nm the absorption would be 36 per μm and the index 4.20; the film's efficiency would be 10.3%.", "The shift exceeds the unshifted direct gap with the coupling, so the strength of the absorption near the edge is uncertain. With the coupling the unshifted direct gap is under 0.15 eV. In this sum one k-point at so narrow a gap stands for its whole cell of the mesh, or is missed, so the absorption near the edge and the permittivity can be out several times over.", "The remaining notes are on the crystal's structure and ground state.", "In r²SCAN+rVV10, a gap as narrow as this crystal's is often half the real one, or less."], "on_the_method": {"known_error": "Our tests don't cover a spectrum that fails its checks."}}, "run_times": {"this_property": ["r²SCAN single point, 2 runs (8 atoms): 5 s (4×4×4 k-mesh) and 12 s (200 k-points) on 4 vCPUs (AMD EPYC).", "r²SCAN single point with band energies, 3 runs (8 atoms, 5×5×5 k-mesh): from 9 s (bands at 3 k-points) to 26 s (bands at 97 k-points) on 4 vCPUs (AMD EPYC), summing to 45 s.", "HSE06 single point (8 atoms, 75 k-points): 28 s on 16 vCPUs (AMD EPYC).", "HSE06 single point with band energies (8 atoms, 75 k-points, bands at 3 k-points): 44 s on 16 vCPUs (AMD EPYC).", "r²SCAN+SOC single point with band energies (8 atoms, 75 k-points, with a search for the band edges): 49 s on 16 vCPUs (AMD EPYC).", "r²SCAN+SOC ground state and band symmetries (8 atoms, 4×4×4 k-mesh): 21 s on 16 vCPUs (AMD EPYC).", "r²SCAN+SOC single point with independent-particle optics (8 atoms, 128 k-points, 1,024-point k-mesh for the optics, 80 empty bands): 6.8 min on 16 vCPUs (AMD EPYC).", "r²SCAN single point with independent-particle optics (8 atoms, 128 k-points, 1,024-point k-mesh for the optics, 40 empty bands): 2.3 min on 16 vCPUs (Intel Xeon).", "r²SCAN single point with independent-particle optics (8 atoms, 128 k-points, 40 empty bands): 4.2 min on 4 vCPUs (AMD EPYC).", "Together these used 3.4 vCPU-hours."]}}